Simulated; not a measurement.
{"formula": "Sr4In5Ge2", "space_group": "P2/m", "property": "relaxed structure and formation energy", "method": {"name": "r²SCAN", "program": "dft", "known_error": "On alloys and other crystals with few anions or none in our tests, it missed measured formation enthalpies by 0.05 eV per atom and volumes by 1.5% on average. Its competing phases and elements may have used any of our builds. Put on one zero, their energies agreed within 0.13 meV per atom in nine of ten, but about one magnetic run in fifty ended in another state."}, "notes": ["A learned potential took the relaxation's first steps, and DFT finished it. No distortion of lower symmetry was looked for, except any that an order of spins or orbitals brings, so the crystal may be unstable against one.", "The hull is built from a list of measured and predicted phases of these elements, in the same method. Most of those were relaxed by a learned potential and then loosely by DFT, which in a few left the potential's cell as it was.", "The states at the Fermi level are averaged over about 0.1 eV.", "A label such as Sr1 counts that element's sites, in the structure's order.", "The formation energy is relative to fcc Sr (ferromagnetic in r²SCAN, unlike the real metal; the moments lower that metal by about 8 meV per Sr atom), tetragonal In and diamond Ge.", "Our list of phases has no other structure of this formula, so none was compared."], "values": {"formation_energy_eV_per_atom": -0.517, "energy_above_hull_meV_per_atom": 116, "cohesive_energy_eV_per_atom": 2.97, "band_gap_eV": 0.0, "states_at_fermi_level_per_eV_per_atom": 0.45, "unenhanced_sommerfeld_coefficient_mJ_per_K2_per_mol_of_atoms": 1.06, "density_g_per_cm3": 5.26, "volume_Å3_per_atom": 30.72, "magnetic_order": "none", "dimensions_of_bonding": 3, "is_polar": false, "nearest_neighbours_Å": {"Ge–Ge": 2.48, "In–Ge": 2.7, "In–In": 2.88, "Sr–Ge": 3.42}, "neighbours": {"Sr1": "4 Ge (2 at 3.47 and 2 at 3.52 Å), 6 In (2 at 3.56, 2 at 3.59 and 2 at 3.73 Å) and 3 Sr (1 at 4.12, 1 at 4.17 and 1 at 4.20 Å)", "Sr2": "2 Ge at 3.42 Å, 8 In at 3.44 to 3.64 Å and 3 Sr (1 at 4.10, 1 at 4.12 and 1 at 4.17 Å)", "In1": "4 In (2 at 2.97 and 2 at 3.14 Å) and 4 Sr at 3.60 Å", "In2": "1 Ge at 2.76 Å, 2 In at 2.88 and 3.14 Å and 6 Sr (2 at 3.44, 2 at 3.56 and 2 at 3.73 Å)", "In3": "1 Ge at 2.70 Å, 2 In at 2.90 and 2.97 Å and 6 Sr (2 at 3.45, 2 at 3.59 and 2 at 3.64 Å)", "Ge": "1 Ge at 2.48 Å, 2 In at 2.70 and 2.76 Å and 6 Sr (2 at 3.42, 2 at 3.47 and 2 at 3.52 Å)"}, "lowest_mixture_of_other_formulas": [{"formula": "SrIn2", "space_group": "P6_3/mmc", "share_of_atoms": 0.682, "formation_energy_eV_per_atom": -0.621, "structure_is_from": "the Materials Project"}, {"formula": "SrGe", "space_group": "Cmcm", "share_of_atoms": 0.182, "formation_energy_eV_per_atom": -0.721, "structure_is_from": "the Materials Project"}, {"formula": "SrGe2", "space_group": "P-3m1", "share_of_atoms": 0.136, "formation_energy_eV_per_atom": -0.572, "structure_is_from": "the Materials Project"}], "energy_above_that_mixture_meV_per_atom": 116}, "structure": {"cell": {"a": 7.661, "b": 5.005, "c": 8.819, "beta": 87.83}, "sites": [["Sr", "2m", 0.2545, 0, 0.6146], ["Sr", "2m", 0.2858, 0, 0.1468], ["In", "1b", 0, 0.5, 0], ["In", "2n", 0.0744, 0.5, 0.3477], ["In", "2n", 0.3693, 0.5, 0.8853], ["Ge", "2n", 0.4326, 0.5, 0.3743]], "relaxed_in": "r²SCAN", "before_relaxation": {"source": "a calculated one from the Alexandria database", "space_group": "P2/m", "cell": {"a": 7.757, "b": 4.866, "c": 9.119, "beta": 90.31}, "sites": [["Sr", "2m", 0.2658, 0, 0.6012], ["Sr", "2m", 0.2871, 0, 0.1459], ["In", "1b", 0, 0.5, 0], ["In", "2n", 0.0584, 0.5, 0.3437], ["In", "2n", 0.3672, 0.5, 0.8762], ["Ge", "2n", 0.4266, 0.5, 0.3735]]}}, "notes_on_the_results": {"notes": ["No moments survive from a start with parallel spins."]}, "run_times": {"relaxation_and_ground_state": ["The learned potential PET-MAD, first guess at the structure, which DFT may not use (11 atoms): 13 s on 4 vCPUs (AMD EPYC).", "r²SCAN single point, 2 runs (11 atoms): 18 s (96 k-points, light settings) and 28 s (32 k-points, spin-polarised) on 4 vCPUs (Intel Xeon).", "r²SCAN single point, 2 runs (11 atoms): 8 s (96 k-points, spin-polarised, light settings) and 11 s (280 k-points) on 16 vCPUs.", "r²SCAN relaxation, 2 runs (11 atoms, 5 steps): 18 s (280 k-points) and 26 s (120 k-points) on 16 vCPUs (AMD EPYC).", "r²SCAN single point with band energies (11 atoms, 144 k-points, bands at 200 k-points): 22 s on 16 vCPUs (Intel Xeon).", "Together these used 27 vCPU-minutes."]}}